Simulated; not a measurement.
{"formula": "CeScNi2Ge2", "space_group": "P-3m1", "property": "orbital make-up of the electronic states", "method": {"name": "r²SCAN, with Löwdin's projections of the states", "program": "our DFT code", "known_error": "In our tests on 61 crystals, our DFT code and VASP agreed within 0.05 eV on a centre and 1 point on a share nine times in ten, but another choice of orbitals often changes a share by 10 to 60% of itself, and typically moves a centre by 0.1 eV, or by 0.3 for an early metal's d and 0.7 for a metal's p."}, "notes": ["Our DFT code projects the states on free atoms' orbitals, made orthogonal by Löwdin's method, and our own script averages over energy, so counts and shares are approximate.", "A shell's centre is the mean energy of the middle 80% of its filled states, over all its element's atoms, and its marks are the means around their 10% and 90% points. Its count includes its share of the bonds, so a formally empty shell has one too.", "Energies are from the Fermi level, and states are counted down to −12 eV, or −17 for Ce 5d, Sc 3d, Ge 4s and Ge 4p. A shell may have gaps between its marks, so its centre is a mean and needn't be a level. Weight in a distant band can pull a mark far out, and the centre too.", "Densities of states are of both spins, and are converged to about 5%, except beside narrow peaks and in dips. Those at the Fermi level are averaged over about 0.1 eV, so beside a steep edge they take in its tail.", "The rest of the states lies in shells that aren't named, such as most elements' outer s, or in no orbital, as between the atoms. Most metals' empty p shells aren't projected on, so their neighbours' counts and shares take in part of that weight.", "The d shells of Ce and Sc are wide enough to take in part of the neighbours' states, so their weight in the filled states and at the Fermi level can be too high.", "These states are calculated without spin–orbit coupling, which would split Ce 4f.", "The remaining notes are on the crystal's structure and ground state.", "r²SCAN leaves the 4f electron of trivalent Ce at the Fermi level, which can make an insulator a metal. A partly filled 4f shell has several states in r²SCAN, and a calculation can end in one that is up to 0.1 eV per atom above the lowest.", "r²SCAN can give a metal moments that are too large, or that the real one lacks, and can choose the wrong order."], "values": {"filled_shells": {"Ce 5d": {"electrons_per_atom": 2.2, "centre_eV": -2.3, "lower_mark_eV": -7.1, "upper_mark_eV": -0.4}, "Ce 4f": {"electrons_per_atom": 1.1, "centre_eV": -0.34, "lower_mark_eV": -1.6, "upper_mark_eV": -0.1}, "Sc 3d": {"electrons_per_atom": 1.9, "centre_eV": -2.37, "lower_mark_eV": -6.6, "upper_mark_eV": -0.5}, "Ni 3d": {"electrons_per_atom": 8.9, "centre_eV": -1.91, "lower_mark_eV": -3.1, "upper_mark_eV": -0.9}, "Ge 4s": {"electrons_per_atom": 1.4, "centre_eV": -8.9, "lower_mark_eV": -9.8, "upper_mark_eV": -5.9}, "Ge 4p": {"electrons_per_atom": 3.2, "centre_eV": -2.78, "lower_mark_eV": -4.7, "upper_mark_eV": -0.6}}, "states_at_the_fermi_level_per_eV_per_atom": 0.53, "mean_states_per_eV_per_atom_in_ranges_from_the_fermi_level": {"−1.5 to 0 eV": 0.99, "−0.3 to 0 eV": 0.81, "0 to 0.3 eV": 0.44, "0 to 1.5 eV": 1.14}, "shares_at_the_fermi_level_percent": {"Ce 4f": 36, "Ni 3d": 23, "Ge 4p": 16, "Ce 5d": 13, "Sc 3d": 8, "Ge 4s": 1, "the rest": 3}, "states_at_the_fermi_level_per_eV_per_atom_of_its_element": {"Ce 5d": 0.42, "Ce 4f": 1.17, "Sc 3d": 0.24, "Ni 3d": 0.37, "Ge 4s": 0.009, "Ge 4p": 0.25}}, "structure": {"cell": {"a": 4.18, "c": 6.988}, "sites": [["Ce", "1a", 0, 0, 0], ["Sc", "1b", 0, 0, 0.5], ["Ni", "2d", "1/3", "2/3", 0.3195], ["Ge", "2d", "1/3", "2/3", 0.7118]], "relaxed_in": "r²SCAN", "starting_structure": "a calculated one from the Alexandria database"}, "ground_state": {"method": "r²SCAN", "program": "our DFT code", "energy_above_hull_meV_per_atom": 0, "magnetic_order": "antiferromagnetic"}, "notes_on_the_results": {"notes": ["Within 1.5 eV of the Fermi level the density of states, per eV and atom and averaged over about 0.1 eV, is highest (3.06) at the upper end of that range. Within 1.5 eV of the Fermi level it is lowest (0.43) at +0.15 eV."]}, "run_times": {"this_property": ["Our DFT code, r²SCAN single point with density of states (24 atoms, 5×5×5 k-mesh, 720-point k-mesh for the density of states, spin-polarised): 8.1 min on 16 vCPUs (Intel Xeon)."]}}